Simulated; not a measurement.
{"formula": "Sc2TeO6", "space_group": "P4_2/mnm", "property": "Bader charges", "method": {"name": "r²SCAN, with Bader's analysis of the density", "program": "our DFT code", "known_error": "In our tests on over 100 crystals, our DFT code's and VASP's mean charges of an element differed by 0.01 e in the median, and by about 0.3 e at most, in perchlorates, where our DFT code's match a calculation with all the electrons."}, "notes": ["A Bader charge is not an oxidation state: in a salt it's usually smaller, and in an alloy it also counts how the atoms share the space.", "Our own script averages the atoms' charges, and gives any maximum of the density on a bond between two like atoms of a non-metal or metalloid to those atoms.", "The values leave out spin–orbit coupling.", "The remaining notes are on the crystal's structure and ground state.", "The gap in r²SCAN is typically 20 to 30% too narrow, by our tests."], "structure": {"cell": {"a": 4.739, "c": 9.46}, "sites": [["Sc", "4e", 0, 0, 0.3351], ["Te", "2a", 0, 0, 0], ["O", "4f", 0.2889, 0.2889, 0], ["O", "8j", 0.3117, 0.3117, 0.3463]], "relaxed_in": "r²SCAN", "starting_structure": "a calculated one from the Alexandria database"}, "values": {"mean_charges_e": {"Sc": 2.16, "Te": 3.49, "O": -1.3}, "mean_basin_volumes_Å3": {"Sc": 8.4, "Te": 8.4, "O": 13.5}}, "ground_state": {"method": "r²SCAN", "program": "our DFT code", "energy_above_hull_meV_per_atom": 11, "magnetic_order": "none"}, "notes_on_the_results": {"notes": ["The remaining notes are on the crystal's structure and ground state.", "The crystal lies 11 meV per atom above another structure of this formula, one from the Materials Project in space group P321."]}, "run_times": {"this_property": ["Our DFT code, r²SCAN single point with Bader charges (18 atoms, 192 k-points): 16 s on 4 vCPUs (AMD EPYC)."]}}